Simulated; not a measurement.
{"formula": "C14H12B2O4", "space_group": "P2_1/c", "property": "effective masses", "method": {"name": "r²SCAN+rVV10 without spin–orbit coupling or phonons, as the bare bands' conductivity masses, averaged over each edge's carriers at 300 K", "program": "The DFT code and BoltzTraP2 26.3.1", "known_error": "We have no test on crystals of molecules, whose masses depend strongly on the functional, and whose real carriers often hop as small polarons."}, "notes": ["A carrier's mass is the harmonic mean over directions.", "The distance to the next band is the least at one k-point, among the states within 0.1 eV of the edge.", "Values are capped at 50 mₑ. A heavier mass is only rough, and the interpolation's noise can make it far too light.", "Coordinates of k are in the reciprocal axes of the conventional cell.", "The remaining notes are on the crystal's structure and ground state.", "In a crystal of molecules, the gap in r²SCAN+rVV10 was typically 35 to 45% narrower than by G₀W₀ in our tests."], "values": {"electron_mass_mₑ": 2.5, "electron_masses_by_direction_mₑ": {"along b": 1.6, "at 13° from the normal to the ab plane": 1.8, "at 13° from a": "over 50"}, "electron_density_of_states_mass_mₑ": 5.2, "effective_density_of_conduction_states_at_300_K_per_cm3": 3e+20, "conduction_bottom_at": "zone-boundary point k = (0.5, 0.5, −0.5)", "distance_to_the_next_conduction_band_eV": 0.0, "hole_mass_mₑ": 1.8, "hole_masses_by_direction_mₑ": {"at 9° from the normal to the ab plane": 0.76, "along b": 4.5, "at 9° from a": 12}, "hole_density_of_states_mass_mₑ": 2.9, "effective_density_of_valence_states_at_300_K_per_cm3": 1.2e+20, "valence_top_at": "Γ", "distance_to_the_next_valence_band_eV": 0.0}, "structure": {"cell": {"a": 10.855, "b": 5.002, "c": 13.931, "beta": 126.52}, "sites": [["C", "4e", 0.0404, 0.0028, 0.0542], ["C", "4e", 0.1096, 0.6859, 0.7421], ["C", "4e", 0.1291, 0.0109, 0.1803], ["C", "4e", 0.1915, 0.6721, 0.865], ["C", "4e", 0.2339, 0.2189, 0.2454], ["C", "4e", 0.2935, 0.0382, 0.4308], ["C", "4e", 0.3132, 0.2313, 0.3681], ["H", "4e", 0.0287, 0.6536, 0.1925], ["H", "4e", 0.1725, 0.6743, 0.41], ["H", "4e", 0.2496, 0.1276, 0.6987], ["H", "4e", 0.3756, 0.6767, 0.603], ["H", "4e", 0.3916, 0.1037, 0.9161], ["H", "4e", 0.4921, 0.1879, 0.2076], ["B", "4e", 0.3775, 0.0655, 0.568], ["O", "4e", 0.395, 0.6461, 0.1384], ["O", "4e", 0.4311, 0.1893, 0.1199]], "relaxed_in": "r²SCAN+rVV10", "starting_structure": "a measured one from the Crystallography Open Database"}, "ground_state": {"method": "r²SCAN+rVV10", "program": "dft", "energy_above_hull_meV_per_atom": 229, "magnetic_order": "none"}, "notes_on_the_results": {"notes": ["Electrons, whose edge lies at the zone-boundary point k = (0.5, 0.5, −0.5): 1.55 mₑ along b, 1.75 at 13° from the normal to the ab plane and 170 at 13° from a, with a harmonic mean of 2.46. Their density-of-states mass, with all bands and valleys, is 5.22 mₑ. Two bands meet at the edge, to within 5 meV.", "The remaining notes are on the crystal's structure and ground state.", "Its volume ends 6% smaller than in the measured structure from which it began. The calculation leaves out thermal and zero-point expansion."]}, "run_times": {"this_property": ["r²SCAN+rVV10 single point with band energies, 5 runs (64 atoms, 16 k-points): from 14 s (bands at 28 k-points) to 99 s (bands at 320 k-points) on 16 vCPUs (Intel Xeon), summing to 4.9 min.", "BoltzTraP2, band interpolation and Boltzmann transport (64 atoms, 4 bands, 447 irreducible k-points): 3 s on 4 vCPUs (AMD EPYC).", "Together these used 78 vCPU-minutes."]}}